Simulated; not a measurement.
{"formula": "C13H15AlN2", "space_group": "P-1", "property": "effective masses", "method": {"name": "r²SCAN+rVV10 without spin–orbit coupling or phonons, as the bare bands' conductivity masses, averaged over each edge's carriers at 300 K", "program": "The DFT code and BoltzTraP2 26.3.1"}, "notes": ["A carrier's mass is the harmonic mean over directions.", "The distance to the next band is the least at one k-point, among the states within 0.1 eV of the edge.", "Coordinates of k are in the reciprocal axes of the conventional cell.", "The remaining notes are on the crystal's structure and ground state.", "In a crystal of molecules, the gap in r²SCAN+rVV10 was typically 35 to 45% narrower than by G₀W₀ in our tests."], "values": {"electron_mass_mₑ": 5.5, "electron_masses_by_direction_mₑ": {"at 15° from c": 2.5, "at 2° from b": 12, "at 2° from the normal to the bc plane": 15}, "electron_density_of_states_mass_mₑ": 5.1, "effective_density_of_conduction_states_at_300_K_per_cm3": 2.9e+20, "conduction_bottom_at": "zone-boundary point k = (0.5, 0, −0.5)", "distance_to_the_next_conduction_band_eV": 0.3, "hole_mass_mₑ": 3.6, "hole_masses_by_direction_mₑ": {"at 11° from [111]": 1.8, "at 5° from [1−11]": 5.2, "at 8° from [10−1]": 11}, "hole_density_of_states_mass_mₑ": 3.6, "effective_density_of_valence_states_at_300_K_per_cm3": 1.7e+20, "valence_top_at": "zone-boundary point k = (0.5, −0.5, 0)", "distance_to_the_next_valence_band_eV": 0.22}, "structure": {"cell": {"a": 7.855, "b": 8.55, "c": 9.358, "alpha": 107.18, "beta": 109.04, "gamma": 91.71}, "sites": [["N", "2i", 0.0387, 0.2095, 0.0287], ["N", "2i", 0.1704, 0.0257, 0.8701], ["H", "2i", 0.0113, 0.6984, 0.6948], ["H", "2i", 0.0235, 0.3785, 0.8251], ["H", "2i", 0.1281, 0.2889, 0.5929], ["H", "2i", 0.157, 0.5371, 0.5423], ["H", "2i", 0.2089, 0.0758, 0.2944], ["H", "2i", 0.2595, 0.022, 0.5412], ["H", "2i", 0.2987, 0.6261, 0.834], ["H", "2i", 0.2797, 0.8604, 0.7258], ["H", "2i", 0.3186, 0.4285, 0.0583], ["H", "2i", 0.3893, 0.9552, 0.3123], ["H", "2i", 0.42, 0.6761, 1.0391], ["H", "2i", 0.4072, 0.721, 0.5395], ["H", "2i", 0.3984, 0.1327, 0.2537], ["H", "2i", 0.4749, 0.7934, 0.9321], ["H", "2i", 0.4827, 0.6622, 0.2939], ["Al", "2i", 0.2018, 0.8884, 0.0145], ["C", "2i", 0.0835, 0.2658, 0.8002], ["C", "2i", 0.099, 0.1689, 0.8995], ["C", "2i", 0.0937, 0.383, 0.3005], ["C", "2i", 0.1414, 0.2151, 0.6713], ["C", "2i", 0.1344, 0.3482, 0.1595], ["C", "2i", 0.1896, 0.5158, 0.4347], ["C", "2i", 0.2141, 0.0671, 0.6416], ["C", "2i", 0.2249, 0.9764, 0.7429], ["C", "2i", 0.2776, 0.4525, 0.1615], ["C", "2i", 0.308, 0.0253, 0.2405], ["C", "2i", 0.3289, 0.6195, 0.434], ["C", "2i", 0.3597, 0.73, 0.9446], ["C", "2i", 0.3719, 0.5854, 0.2964]], "relaxed_in": "r²SCAN+rVV10", "starting_structure": "a measured one from the Crystallography Open Database"}, "ground_state": {"method": "r²SCAN+rVV10", "program": "dft", "energy_above_hull_meV_per_atom": 198, "magnetic_order": "none"}, "notes_on_the_results": {"notes": ["The remaining notes are on the crystal's structure and ground state.", "Its volume ends 6% smaller than in the measured structure from which it began. The calculation leaves out thermal and zero-point expansion."], "on_the_method": {"known_error": "We have no test on crystals of molecules or on bands as narrow as its electrons' and holes', whose masses depend strongly on the functional, and whose real carriers often hop as small polarons."}}, "run_times": {"this_property": ["r²SCAN+rVV10 single point with band energies, 5 runs (62 atoms, 18 k-points): from 12 s (bands at 50 k-points) to 51 s (bands at 320 k-points) on 16 vCPUs, summing to 2.5 min.", "BoltzTraP2, band interpolation and Boltzmann transport (62 atoms, 4 bands, 377 irreducible k-points): 6 s on 4 vCPUs (AMD EPYC).", "Together these used 41 vCPU-minutes."]}}